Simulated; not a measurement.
{"formula": "AgNiS4", "space_group": "P2/c", "property": "relaxed structure and formation energy", "method": {"name": "r²SCAN", "program": "dft", "known_error": "On compounds other than oxides and halides in our tests, it missed measured formation enthalpies by 0.06 eV per atom and volumes by 1.6% on average. Its competing phases and elements may have used any of our builds. Put on one zero, their energies agreed within 0.13 meV per atom in nine of ten, but about one magnetic run in fifty ended in another state."}, "notes": ["A learned potential took the relaxation's first steps, and DFT finished it. No distortion of lower symmetry was looked for, except any that an order of spins or orbitals brings, so the crystal may be unstable against one.", "The hull is built from a list of measured and predicted phases of these elements, in the same method. Most of those were relaxed by a learned potential and then loosely by DFT, which in a few left the potential's cell as it was.", "In our tests the cohesive energies of 22 transition metals missed by 0.4 eV per atom on average, and a compound carries its elements' errors in proportion.", "The states at the Fermi level are averaged over about 0.1 eV.", "A label such as S1 counts that element's sites, in the structure's order.", "The formation energy is relative to fcc Ag, ferromagnetic fcc Ni and orthorhombic S₈.", "Our list of phases has no other structure of this formula, so none was compared."], "caution": "Some of these results are doubtful; see the notes after them.", "values": {"formation_energy_eV_per_atom": -0.13, "energy_above_hull_meV_per_atom": 124, "cohesive_energy_eV_per_atom": 3.35, "band_gap_eV": 0.0, "states_at_fermi_level_per_eV_per_atom": 0.7, "unenhanced_sommerfeld_coefficient_mJ_per_K2_per_mol_of_atoms": 1.65, "density_g_per_cm3": 4.34, "volume_Å3_per_atom": 18.8, "magnetic_order": "none", "list_of_orders": [{"order": "parallel spins (0.2 μB on Ni)", "energy_meV_per_magnetic_atom": -2.2}, {"order": "no moments", "energy_meV_per_magnetic_atom": 0}], "dimensions_of_bonding": 3, "is_polar": false, "nearest_neighbours_Å": {"S–S": 2.07, "Ni–S": 2.18, "Ag–S": 2.53}, "neighbours": {"Ag": "6 S (2 at 2.53, 2 at 2.68 and 2 at 2.87 Å)", "Ni": "4 S (2 at 2.18 and 2 at 2.19 Å) [NiS₄ square, angles 86 to 94°]", "S1": "1 S at 2.07 Å, 1 Ni at 2.19 Å (S–S–Ni 114°) and 2 Ag at 2.68 and 2.87 Å", "S2": "1 S at 2.07 Å, 1 Ni at 2.18 Å (S–S–Ni 107°) and 1 Ag at 2.53 Å"}, "shortest_distances_of_other_pairs_Å": {"Ag–Ni": 3.82, "Ag–Ag": 3.97, "Ni–Ni": 3.97}, "lowest_mixture_of_other_formulas": [{"formula": "AgS2", "space_group": "Pa-3", "share_of_atoms": 0.5, "formation_energy_eV_per_atom": -0.08, "structure_is_by_analogy": true}, {"formula": "NiS2", "space_group": "Pa-3", "share_of_atoms": 0.5, "formation_energy_eV_per_atom": -0.429, "structure_is_from": "the Materials Project"}], "energy_above_that_mixture_meV_per_atom": 124}, "structure": {"cell": {"a": 7.715, "b": 3.974, "c": 8.444, "beta": 119.4}, "sites": [["Ag", "2e", 0, 0.0482, 0.25], ["Ni", "2b", 0.5, 0.5, 0], ["S", "4g", 0.2405, 0.4193, 0.7314], ["S", "4g", 0.3065, 0.171, 0.5518]], "relaxed_in": "r²SCAN", "before_relaxation": {"source": "a calculated one from the Alexandria database", "space_group": "P2/c", "cell": {"a": 7.779, "b": 4.045, "c": 8.457, "beta": 119.21}, "sites": [["Ag", "2e", 0, 0.0493, 0.25], ["Ni", "2b", 0.5, 0.5, 0], ["S", "4g", 0.2406, 0.4185, 0.7329], ["S", "4g", 0.3066, 0.176, 0.5521]]}}, "notes_on_the_results": {"notes": ["Through its 6 S, Ag shares edges with 2 Ag and 2 Ni, and corners with 2 Ni. Through its 4 S, Ni shares edges with 2 Ag, and corners with 2 Ag.", "This is the lowest state found from eight collinear starts. The list's distances and energies, per Ni, are from rougher runs with fewer k-points, on the structure relaxed from parallel spins. With the two compared states relaxed and with the full k-points, the lowest of them loses its moments."]}, "run_times": {"relaxation_and_ground_state": ["The learned potential PET-OMat, first guess at the structure, which DFT may not use (12 atoms): 11 s on 4 vCPUs (AMD EPYC).", "r²SCAN single point, 3 runs (12 atoms): from 12 s (48 k-points, spin-polarised) to 16 s (200 k-points, light settings) on 4 vCPUs (AMD EPYC), summing to 40 s.", "r²SCAN single point, 13 runs: from 7 s (12 atoms, 240 k-points, light settings) to 64 s (24 atoms, 100 k-points, spin-polarised, light settings) on 16 vCPUs (AMD EPYC), summing to 5.1 min.", "r²SCAN relaxation (12 atoms, 180 k-points, 7 steps): 15 s on 16 vCPUs (AMD EPYC).", "r²SCAN single point with band energies (12 atoms, 200 k-points, bands at 306 k-points): 13 s on 16 vCPUs (AMD EPYC).", "Together these used 92 vCPU-minutes."]}}